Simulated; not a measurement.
{"material": "PtSn₄ on AlGaN₂(0001)", "family": "contacts to nitride semiconductors", "design": {"semiconductor": "AlGaN2", "face": "(0001)", "contact": "PtSn4"}, "name": "PtSn₄ on AlGaN₂(0001)", "semiconductor": "AlGaN2", "semiconductor_face": "(0001)", "contact": "PtSn4", "contact_structure": "relaxed from COD 1522862", "contact_space_group": "Ccce", "spin": "none, so any magnetic order is left out", "terminating_element": null, "segregated_element": null, "method": "Periodic cells of alternating semiconductor and contact, each with two interfaces and its own orientation of the contact, which takes the strain. The learned potential PET-MAD chose each cell's endings and arrangement. Our DFT code then relaxed all but the semiconductor's middle in r²SCAN (PAW, 480 eV). A barrier joins r²SCAN's Fermi level to the bulk's HSE06 band edges through the electrostatic potential in that middle, with spin–orbit coupling in the valence edge. It is the named face's, and the interface energy is the mean of that face's and the opposite one's. The interface energy is against the bulk semiconductor and the strained contact, whose strain energy is the learned potential's, at the chemical potentials given, which are in the middle of any range that is left free, and against the pure element for any added atoms. That with no reservoir has each cell at the potentials that favour it least, of those that the two crystals allow with the difference between the two mixed elements held as given. A relaxation has settled once its forces are under 0.12 eV/Å and the next step promises under 0.03 eV, or once they are under 0.35 eV/Å and two steps have gained under 0.03 eV.", "check_against_measurements": {"summary": "This method failed its comparison with measurements on such contacts. Against published electron barriers of 13 contacts on GaN and AlN, it was 1.16 eV off (root mean square), though studies of n-type and p-type layers differ by more than that among themselves. Within one study, the difference between two contacts was 1.00 eV off, which is worse than the 0.42 eV of predicting none. AlGaN₂, BN, most compounds and interface energies are unchecked. That comparison came before the search was made to favour stoichiometric faces, and a rerun of most of its cases was still worse than predicting none. The calculated gaps of GaN and AlN are 3.15 and 5.61 eV, against a measured 3.43 (Liu et al., MRS Proceedings) and 6.02 (Physical Review B 82, 075208, 2010). So these values are this method's, and aren't known to be a real contact's.", "properties": {}}, "notes": ["with one cell, the barrier is that of the arrangement found, and another search could give a different one", "across this face the ordered alloy is a stack of pure planes, and each face is tried with only three of its four endings, so which parent compound's layer the contact meets, and a surplus of up to a plane, needn't be a preference", "on this polar face the barrier is rough, as the potential's slope in the semiconductor's middle is followed in a straight line to the face", "every interface is clean and at 0 K; the search lets the outer 3 to 4 Å of each crystal mix, which for a reactive metal can take up most or all of the contact, as that may be only 11 Å thick", "the search is short and can miss the lowest arrangement, and the barriers have no image lowering or band bending", "the k-mesh is shifted to leave out the zone's centre, so states at a band's very edge aren't sampled; a negative barrier means that the Fermi level lies in the band, and its size is rough", "VASP supplied the band edges' small steps from the k-mesh to the true extrema, and the spin–orbit shift", "the two mixed elements' chemical potentials differ as the energies of formation of AlN and GaN do, or as nearly as the contact allows", "in choosing the cells, any more or less N than a stoichiometric face has was priced at whichever end of the semiconductor's range of chemical potentials favours it least", "AlGaN₂ is an ordered crystal, which stands for the alloy with equal parts", "the search could add or remove outer atoms, so the element that meets the contact needn't be the one that usually ends this face"], "electron_barrier_eV": 1.73, "hole_barrier_eV": 2.46, "hse06_band_gap_eV": 4.18, "interface_energy_J_per_m2": 1.27, "interface_energy_with_no_reservoir_J_per_m2": 1.32, "values_are": "means over the cells", "cells_without_a_result": 0, "barrier_standard_error_eV": 0.27, "barrier_standard_error_is": "from the 0.27 eV by which such a contact's cells usually scatter", "chemical_potentials_against_the_elements_eV": {"Al": -2.6, "Ga": -0.65, "N": -0.65, "Pt": -0.8, "Sn": -0.2}, "cells": [{"contact_face": "(001)", "contact_strains_percent": [-2.8, -5.3], "area_angstrom2": 34.3, "formula": "Al16Ga20N36Pt6Sn23", "electron_barrier_eV": 1.73, "hole_barrier_eV": 2.46, "interface_energy_J_per_m2": 1.27, "rough_electron_barrier_at_the_opposite_face_eV": 1.97, "k_mesh": [6, 6, 1], "largest_force_eV_per_angstrom": 0.091, "relaxation_settled": true, "thickest_mixed_layer_angstrom": 0.0, "contact_atoms": 29, "contact_atoms_over_3.6_angstrom_from_the_semiconductors": 21, "structure_from_the_learned_potential": {"lattice_angstrom": [[6.291, 0.0, 0.0], [-3.145, 5.448, 0.0], [1.709, -1.123, 42.663]], "species": ["Pt", "Pt", "Sn", "Sn", "Sn", "N", "N", "N", "N", "Ga", "Ga", "Ga", "Ga", "N", "N", "N", "N", "Al", "Al", "Al", "Al", "N", "N", "N", "N", "Ga", "Ga", "Ga", "Ga", "N", "N", "N", "N", "Al", "Al", "Al", "Al", "N", "N", "N", "N", "Ga", "Ga", "Ga", "Ga", "N", "N", "N", "N", "Al", "Al", "Al", "Al", "N", "N", "N", "N", "Ga", "Ga", "Ga", "Ga", "N", "N", "N", "N", "Al", "Al", "Al", "Al", "N", "N", "N", "N", "Ga", "Ga", "Ga", "Ga", "Sn", "Sn", "Sn", "Sn", "Pt", "Sn", "Sn", "Sn", "Sn", "Pt", "Sn", "Sn", "Sn", "Sn", "Pt", "Sn", "Sn", "Sn", "Sn", "Pt", "Sn", "Sn", "Sn", "Sn"], "cartesian_positions_angstrom": [[2.909, 3.691, -14.473], [4.895, 2.351, -12.762], [3.081, 0.328, -12.677], [0.082, 0.103, -12.638], [1.233, 2.876, -12.606], [4.725, 2.691, -10.555], [-3.131, 5.429, -10.511], [1.554, 2.746, -10.502], [3.135, 0.02, -10.512], [-1.558, 4.496, -9.886], [3.151, 1.844, -9.861], [1.562, 4.564, -9.844], [-0.019, 1.811, -9.833], [-1.57, 4.531, -7.917], [3.142, 1.822, -7.904], [1.572, 4.545, -7.9], [0.002, 1.81, -7.892], [3.139, 0.003, -7.323], [-3.138, 5.441, -7.315], [4.717, 2.723, -7.312], [1.572, 2.726, -7.312], [0.001, -0.002, -5.43], [-1.574, 2.724, -5.427], [3.142, 0.002, -5.435], [1.571, 2.726, -5.429], [1.571, 4.543, -4.758], [3.143, 1.817, -4.757], [-1.572, 4.54, -4.756], [-0.0, 1.815, -4.758], [1.573, 4.54, -2.798], [3.145, 1.816, -2.798], [-1.573, 4.54, -2.798], [0.0, 1.816, -2.798], [0.0, 0.0, -2.226], [-1.573, 2.724, -2.226], [3.145, 0.0, -2.226], [1.573, 2.724, -2.226], [0.0, 0.0, -0.334], [-1.573, 2.724, -0.334], [3.145, 0.0, -0.334], [1.573, 2.724, -0.334], [1.573, 4.54, 0.334], [3.145, 1.816, 0.334], [-1.573, 4.54, 0.334], [0.0, 1.816, 0.334], [1.573, 4.54, 2.3], [3.145, 1.816, 2.3], [-1.573, 4.54, 2.3], [0.0, 1.816, 2.3], [0.0, 0.0, 2.872], [-1.573, 2.724, 2.872], [3.145, 0.0, 2.872], [1.573, 2.724, 2.872], [-0.001, 0.001, 4.772], [-1.574, 2.725, 4.773], [3.144, 0.0, 4.773], [1.572, 2.726, 4.772], [1.572, 4.541, 5.424], [3.144, 1.817, 5.421], [-1.574, 4.542, 5.422], [-0.0, 1.817, 5.421], [3.145, 1.816, 7.398], [0.001, 1.818, 7.399], [1.574, 4.541, 7.405], [-1.573, 4.54, 7.404], [4.718, 2.722, 7.945], [3.146, 0.003, 7.951], [0.0, 0.004, 7.952], [1.573, 2.724, 7.956], [4.716, 2.722, 9.857], [3.142, 0.003, 9.868], [0.002, 0.008, 9.87], [1.572, 2.724, 9.869], [-1.574, 4.533, 10.486], [1.572, 4.545, 10.516], [3.148, 1.822, 10.533], [-0.006, 1.826, 10.536], [1.625, 4.483, 13.224], [3.087, 1.744, 13.256], [-1.612, 4.604, 13.268], [0.116, 1.853, 13.265], [4.72, 2.612, 15.204], [4.644, 0.027, 16.048], [-1.401, 5.134, 16.317], [2.972, 2.8, 17.266], [0.136, 2.391, 17.286], [3.098, 5.309, 18.438], [3.979, 1.04, 19.463], [-0.897, 4.148, 19.503], [0.641, 1.417, 20.641], [2.411, 3.73, 20.611], [4.664, 2.574, 21.716], [-1.493, 5.102, 22.823], [4.541, 0.038, 22.802], [2.949, 2.735, 23.938], [0.061, 2.399, 23.948], [3.096, 5.294, 25.02], [3.962, 0.955, 26.138], [-0.928, 4.146, 26.147], [0.583, 1.351, 27.304], [2.342, 3.661, 27.142]]}, "structure_relaxed_in_r2scan": {"lattice_angstrom": [[6.291, 0.0, 0.0], [-3.145, 5.448, 0.0], [1.685, -1.129, 42.65]], "species": ["Pt", "Pt", "Sn", "Sn", "Sn", "N", "N", "N", "N", "Ga", "Ga", "Ga", "Ga", "N", "N", "N", "N", "Al", "Al", "Al", "Al", "N", "N", "N", "N", "Ga", "Ga", "Ga", "Ga", "N", "N", "N", "N", "Al", "Al", "Al", "Al", "N", "N", "N", "N", "Ga", "Ga", "Ga", "Ga", "N", "N", "N", "N", "Al", "Al", "Al", "Al", "N", "N", "N", "N", "Ga", "Ga", "Ga", "Ga", "N", "N", "N", "N", "Al", "Al", "Al", "Al", "N", "N", "N", "N", "Ga", "Ga", "Ga", "Ga", "Sn", "Sn", "Sn", "Sn", "Pt", "Sn", "Sn", "Sn", "Sn", "Pt", "Sn", "Sn", "Sn", "Sn", "Pt", "Sn", "Sn", "Sn", "Sn", "Pt", "Sn", "Sn", "Sn", "Sn"], "cartesian_positions_angstrom": [[2.9, 3.674, -14.463], [4.908, 2.353, -12.719], [3.091, 0.3, -12.688], [0.109, 0.105, -12.663], [1.249, 2.84, -12.607], [4.721, 2.697, -10.51], [-3.132, 5.429, -10.496], [1.554, 2.747, -10.474], [3.134, 0.026, -10.485], [-1.558, 4.503, -9.882], [3.148, 1.844, -9.858], [1.563, 4.567, -9.848], [-0.019, 1.809, -9.838], [-1.57, 4.533, -7.896], [3.14, 1.824, -7.883], [1.572, 4.547, -7.885], [0.001, 1.811, -7.877], [3.14, 0.005, -7.324], [-3.139, 5.442, -7.317], [4.716, 2.724, -7.316], [1.571, 2.728, -7.316], [0.002, -0.002, -5.42], [-1.573, 2.723, -5.419], [3.144, 0.001, -5.424], [1.571, 2.726, -5.42], [1.571, 4.542, -4.763], [3.144, 1.817, -4.763], [-1.572, 4.539, -4.762], [0.0, 1.815, -4.763], [1.573, 4.54, -2.798], [3.145, 1.816, -2.798], [-1.573, 4.54, -2.798], [0.0, 1.816, -2.798], [0.0, 0.0, -2.226], [-1.573, 2.724, -2.226], [3.145, 0.0, -2.226], [1.573, 2.724, -2.226], [0.0, 0.0, -0.334], [-1.573, 2.724, -0.334], [3.145, 0.0, -0.334], [1.573, 2.724, -0.334], [1.573, 4.54, 0.334], [3.145, 1.816, 0.334], [-1.573, 4.54, 0.334], [0.0, 1.816, 0.334], [1.573, 4.54, 2.3], [3.145, 1.816, 2.3], [-1.573, 4.54, 2.3], [0.0, 1.816, 2.3], [0.0, 0.0, 2.872], [-1.573, 2.724, 2.872], [3.145, 0.0, 2.872], [1.573, 2.724, 2.872], [0.0, 0.0, 4.764], [-1.572, 2.724, 4.765], [3.146, -0.0, 4.765], [1.574, 2.725, 4.765], [1.574, 4.541, 5.43], [3.146, 1.816, 5.428], [-1.573, 4.54, 5.429], [0.001, 1.816, 5.427], [3.147, 1.815, 7.387], [0.001, 1.817, 7.386], [1.575, 4.542, 7.392], [-1.573, 4.541, 7.39], [4.72, 2.723, 7.964], [3.145, 0.001, 7.966], [0.002, 0.004, 7.968], [1.574, 2.722, 7.965], [4.72, 2.723, 9.854], [3.142, 0.001, 9.861], [0.006, 0.009, 9.865], [1.575, 2.721, 9.853], [-1.572, 4.533, 10.536], [1.575, 4.539, 10.524], [3.15, 1.82, 10.561], [-0.0, 1.826, 10.57], [1.579, 4.509, 13.226], [3.095, 1.763, 13.254], [-1.638, 4.617, 13.288], [0.124, 1.849, 13.286], [4.72, 2.607, 15.212], [4.683, 0.014, 16.048], [-1.356, 5.099, 16.387], [2.958, 2.815, 17.255], [0.139, 2.381, 17.297], [3.105, 5.322, 18.474], [3.99, 1.068, 19.454], [-0.888, 4.172, 19.53], [0.649, 1.41, 20.666], [2.401, 3.735, 20.614], [4.654, 2.569, 21.716], [-1.504, 5.108, 22.827], [4.543, 0.027, 22.801], [2.953, 2.745, 23.959], [0.04, 2.406, 23.963], [3.086, 5.299, 25.005], [3.959, 0.931, 26.131], [-0.968, 4.157, 26.15], [0.552, 1.358, 27.314], [2.32, 3.681, 27.171]]}}], "run_times": ["structure search with the learned potential PET-MAD (101 atoms): 595 s on 16 vCPUs (AMD EPYC).", "r²SCAN relaxation in our DFT code (101 atoms): 317 s on 16 vCPUs (AMD EPYC).", "r²SCAN single point in our DFT code (101 atoms): 526 s on 16 vCPUs (AMD EPYC)."]}